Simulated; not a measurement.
{"material": "amorphous SiO₂/largely crystalline HfO₂ with an oxide layer of 75% Al and 25% Ti", "family": "dipole layers between amorphous silica and largely crystalline hafnia", "design": {"dopant": "Al", "codopant": "Ti", "share": 25}, "added_cations_1e14_per_cm2": {"Al": 5.44, "Ti": 1.81}, "method": "Learned potentials made this structure. NEP89 quenched the two films, and PET-MAD relaxed them, and then, with every mass set to 25 u, melted the middle of the stack at 5000 K, held it at 3200 K for 4.5 ps, cooled it to 1400 K in 9 ps and then to 100 K, and relaxed it. r²SCAN at 500 eV (PAW, Γ point, dipole correction) then relaxed it for up to 12 steps, towards 0.12 eV/Å. Atoms tagged 0 stayed where the potentials put them, and those tagged 2 moved as one body. The undoped stacks' and crystalline oxides' values were calculated beforehand in the DFT code, with the same PAW files. A threshold shift is the vacuum step of a blank, which is the same stack with a layer of HfO₂, less this stack's.", "check_against_measurements": "This method missed its check: for six elements, differences between mean shifts were 0.32 V off, where 0.25 was allowed and predicting no change gives 0.44. That supports a large change's direction, and not its size. The other quantities are unchecked. Measured with Al alone, in other stacks: +40 mV for each 10¹⁴/cm² (Suarez-Segovia et al., IEEE Electron Device Letters), and +0.12 V for 0.56 nm of its oxide (Zheng et al., IEEE Transactions on Electron Devices, 2022). Measured with Ti alone, in other stacks: about +0.25 V for 1 nm of its oxide (Maeng et al., Applied Physics Letters 96, 082905, 2010).", "limits": "There is no silicon channel, gate metal or fixed charge, and the layer was put at the interface by hand. The potentials have no explicit long-range electrostatics. PET-MAD's energies favour large dipoles more than r²SCAN's do, so it probably exaggerates differences between layers. The slab's free faces can set its gap. The melt's height is fixed by an assumed volume for each oxide, which the added thickness mostly repeats.", "note": "This is one small glass. Its step scatters from glass to glass by 0.6 to 1.2 V, depending on the layer, so only the mean of many is a prediction. A state's shares are as the DFT code divides it among the atoms, and another division would give other shares.", "zero_of_the_shifts": "The blank only adds HfO₂ to HfO₂, which should shift nothing, yet its vacuum step lies 0.26 ± 0.05 V from that of the stack with no layer, for an unknown cause. So the zero of these shifts is unsure by about that much, and those from the blank were mostly more negative than the measured ones.", "threshold_shift_of_all_cells_V": {"mean": 0.167, "standard_error": 0.069, "cells": 128, "mean_from_the_stack_with_no_layer": 0.431}, "r2SCAN": {"vacuum_step_hafnia_less_silica_eV": -2.343, "slab_gap_eV": 3.291, "highest_filled_state_shares": {"O": 0.95, "Si": 0.0, "Hf": 0.02, "Al": 0.04, "Ti": 0.0}, "lowest_empty_state_shares": {"O": 0.18, "Si": 0.02, "Hf": 0.0, "Al": 0.0, "Ti": 0.8}, "threshold_shift_V": 1.595, "largest_force_left_eV_per_angstrom": 0.133, "dopants": {"Al": {"effective_coordination_number": 4.16, "oxygen_bond_angstrom": 1.787, "share_of_its_oxygens_on_Si": 0.39, "share_of_its_oxygens_on_Hf": 0.52}, "Ti": {"effective_coordination_number": 4.76, "oxygen_bond_angstrom": 1.9, "share_of_its_oxygens_on_Si": 0.5, "share_of_its_oxygens_on_Hf": 0.12}}, "Si_O_Si_bridges": 42, "oxygens_on_one_Si": 12, "O_O_bonds": 0}, "structure_from_the_learned_potentials": {"cell_angstrom": [10.5, 10.5, 28.0], "elements": "O Si Si O Si Si O O O O O O O O Si Si O Si O O Si O Si O O O O O O O O O Si Si Si Si O Si O O O O O O O O O Si Si Si O O Si O Si Si Si O O Si O Si O O O O O O O O Si O O O O Hf O Hf Hf O O Hf O O Hf O O O O O O O O O Hf O O O O Hf Hf O Hf Hf Hf O O Hf O Hf O O Hf Hf Hf O Hf O Hf Hf O Hf O O O O O O O O O O O O Hf O O Hf O O Hf Hf O O Al Al O O O O Al O Ti O Al O O O O O Al Al Ti O O", "tags": "001111010100100111101010100001111000001110011111100001000101111000001001212112212111211222221112121212211222212222211212111111122121111222211212111111111111111111111", "positions_angstrom": [[3.792, 8.636, 7.438], [7.759, 6.128, 5.705], [9.78, 1.165, 9.24], [4.944, 9.542, 11.959], [10.424, 8.766, 8.684], [0.472, 8.844, 11.56], [2.529, 9.743, 5.508], [4.036, 5.239, 9.623], [0.84, 8.974, 7.312], [9.567, 7.385, 8.709], [9.82, 1.981, 7.84], [0.315, 0.647, 5.82], [0.868, 8.621, 9.985], [5.934, 2.507, 5.414], [5.158, 8.145, 8.179], [5.58, 0.51, 11.701], [8.755, 2.234, 13.659], [3.14, 1.409, 8.834], [4.619, 1.686, 12.107], [5.305, 6.587, 7.797], [1.768, 0.785, 11.241], [7.894, 6.068, 7.316], [4.277, 5.859, 12.583], [7.062, 10.428, 5.368], [6.502, 3.108, 9.443], [6.581, 5.103, 5.256], [7.075, 1.338, 7.566], [5.059, 8.904, 5.131], [7.426, 7.683, 5.296], [5.274, 8.269, 9.766], [0.392, 7.385, 12.312], [6.165, 0.646, 10.177], [7.953, 3.505, 10.133], [0.003, 4.905, 5.843], [1.467, 10.311, 6.593], [2.9, 5.617, 5.638], [6.392, 8.9, 7.436], [5.436, 4.038, 5.722], [2.902, 6.633, 12.503], [5.418, 6.771, 11.949], [8.718, 2.049, 10.082], [0.161, 3.307, 5.69], [8.515, 2.015, 5.517], [7.823, 3.938, 11.655], [1.619, 9.895, 12.069], [0.61, 1.163, 10.152], [2.932, 2.941, 9.46], [7.274, 1.777, 14.068], [6.103, 1.628, 8.846], [7.073, 1.446, 5.948], [10.377, 5.223, 7.442], [4.625, 1.343, 8.146], [3.629, 8.592, 5.802], [8.71, 4.771, 9.398], [6.535, 8.962, 5.797], [9.963, 1.967, 6.22], [4.356, 5.309, 8.061], [1.775, 2.003, 12.328], [9.2, 5.596, 5.122], [3.097, 4.215, 10.45], [3.032, 0.55, 10.205], [5.729, 8.25, 11.325], [9.483, 10.104, 8.825], [1.372, 5.433, 5.17], [4.016, 4.548, 5.05], [2.956, 5.472, 7.263], [5.168, 4.098, 7.337], [2.117, 0.875, 7.667], [8.687, 9.739, 14.267], [3.246, 7.139, 5.23], [9.157, 5.873, 8.295], [6.896, 0.594, 12.848], [4.253, 7.41, 22.949], [4.412, 1.046, 18.542], [0.756, 10.224, 22.905], [4.462, 7.625, 17.311], [4.39, 9.064, 19.355], [0.755, 3.604, 21.414], [4.256, 8.856, 21.427], [7.472, 1.407, 15.67], [6.007, 5.019, 20.933], [2.483, 5.104, 18.825], [6.67, 3.99, 16.875], [6.093, 2.918, 14.05], [4.254, 3.604, 21.417], [1.608, 1.314, 18.18], [4.669, 5.325, 14.09], [6.007, 10.269, 20.943], [0.754, 4.97, 22.89], [7.753, 10.224, 22.904], [7.757, 4.971, 22.89], [2.505, 5.018, 20.934], [4.664, 5.469, 16.723], [9.16, 9.389, 17.023], [2.815, 10.399, 18.754], [7.752, 2.166, 22.945], [9.055, 6.827, 18.165], [7.752, 7.411, 22.948], [3.24, 7.223, 15.629], [6.004, 6.266, 22.52], [7.617, 7.973, 17.264], [4.253, 2.164, 22.948], [0.755, 8.858, 21.43], [0.872, 2.795, 17.16], [7.987, 2.525, 17.286], [2.506, 2.49, 21.132], [9.505, 7.743, 21.138], [7.755, 8.857, 21.428], [9.504, 10.27, 20.948], [5.854, 4.901, 18.58], [6.004, 7.743, 21.137], [2.504, 10.27, 20.945], [9.504, 6.265, 22.52], [9.503, 1.023, 22.529], [2.504, 6.266, 22.52], [0.545, 9.135, 19.15], [9.606, 5.025, 18.869], [0.755, 2.166, 22.944], [9.353, 10.397, 18.782], [6.004, 1.019, 22.526], [1.902, 5.047, 14.243], [9.904, 0.162, 15.412], [3.456, 6.738, 18.701], [2.986, 9.188, 17.175], [0.747, 3.724, 19.208], [7.736, 4.004, 19.192], [7.81, 9.133, 19.255], [9.504, 2.491, 21.134], [4.259, 10.222, 22.901], [0.65, 2.148, 15.22], [4.256, 4.97, 22.89], [0.772, 6.244, 19.155], [2.188, 4.38, 16.895], [9.73, 1.324, 17.292], [6.429, 5.168, 15.204], [9.506, 5.018, 20.932], [6.003, 2.491, 21.133], [7.754, 3.605, 21.415], [2.505, 7.744, 21.137], [4.207, 3.995, 19.273], [5.93, 10.375, 18.854], [2.505, 1.021, 22.527], [6.244, 6.814, 18.364], [0.755, 7.41, 22.948], [4.529, 2.984, 13.216], [3.168, 5.384, 15.53], [1.046, 9.743, 15.202], [7.592, 1.178, 18.716], [9.616, 9.673, 11.686], [0.067, 4.237, 12.941], [8.189, 9.628, 12.618], [9.566, 3.86, 17.196], [1.232, 5.78, 12.55], [5.967, 9.198, 17.215], [0.224, 7.616, 18.201], [3.23, 2.953, 14.366], [7.249, 8.522, 11.691], [1.722, 4.825, 10.987], [4.095, 4.281, 11.899], [6.857, 7.014, 15.74], [8.838, 3.918, 13.064], [1.928, 8.43, 15.926], [1.496, 3.059, 13.818], [8.056, 4.896, 14.272], [0.773, 7.405, 16.634]]}, "structure_after_r2SCAN": {"cell_angstrom": [10.5, 10.5, 28.0], "elements": "O Si Si O Si Si O O O O O O O O Si Si O Si O O Si O Si O O O O O O O O O Si Si Si Si O Si O O O O O O O O O Si Si Si O O Si O Si Si Si O O Si O Si O O O O O O O O Si O O O O Hf O Hf Hf O O Hf O O Hf O O O O O O O O O Hf O O O O Hf Hf O Hf Hf Hf O O Hf O Hf O O Hf Hf Hf O Hf O Hf Hf O Hf O O O O O O O O O O O O Hf O O Hf O O Hf Hf O O Al Al O O O O Al O Ti O Al O O O O O Al Al Ti O O", "tags": "001111010100100111101010100001111000001110011111100001000101111000001001212112212111211222221112121212211222212222211212111111122121111222211212111111111111111111111", "positions_angstrom": [[3.792, 8.636, 7.438], [7.759, 6.128, 5.705], [9.774, 1.156, 9.229], [4.927, 9.461, 11.965], [10.421, 8.761, 8.668], [0.464, 8.814, 11.536], [2.529, 9.743, 5.508], [3.967, 5.232, 9.601], [0.84, 8.974, 7.312], [9.567, 7.381, 8.718], [9.82, 1.981, 7.84], [0.315, 0.647, 5.82], [0.873, 8.62, 9.967], [5.934, 2.507, 5.414], [5.158, 8.145, 8.179], [5.525, 0.442, 11.673], [8.663, 2.119, 13.712], [3.144, 1.387, 8.799], [4.575, 1.587, 12.172], [5.305, 6.587, 7.797], [1.788, 0.735, 11.184], [7.894, 6.068, 7.316], [4.212, 5.746, 12.381], [7.062, 10.428, 5.368], [6.492, 3.09, 9.436], [6.581, 5.103, 5.256], [7.075, 1.338, 7.566], [5.059, 8.904, 5.131], [7.426, 7.683, 5.296], [5.199, 8.299, 9.751], [0.358, 7.344, 12.265], [6.122, 0.621, 10.164], [7.945, 3.49, 10.115], [0.003, 4.905, 5.843], [1.467, 10.311, 6.593], [2.9, 5.617, 5.638], [6.392, 8.9, 7.436], [5.436, 4.038, 5.722], [2.834, 6.521, 12.34], [5.361, 6.684, 11.816], [8.714, 2.035, 10.075], [0.161, 3.307, 5.69], [8.515, 2.015, 5.517], [7.776, 3.881, 11.648], [1.614, 9.871, 12.041], [0.609, 1.14, 10.143], [2.851, 2.911, 9.353], [7.16, 1.639, 14.003], [6.097, 1.613, 8.838], [7.073, 1.446, 5.948], [10.377, 5.223, 7.442], [4.625, 1.343, 8.146], [3.629, 8.592, 5.802], [8.697, 4.77, 9.404], [6.535, 8.962, 5.797], [9.963, 1.967, 6.22], [4.356, 5.309, 8.061], [1.884, 1.984, 12.238], [9.2, 5.596, 5.122], [2.97, 4.181, 10.321], [3.06, 0.521, 10.171], [5.695, 8.186, 11.278], [9.475, 10.094, 8.826], [1.372, 5.433, 5.17], [4.016, 4.548, 5.05], [2.956, 5.472, 7.263], [5.168, 4.098, 7.337], [2.117, 0.875, 7.667], [8.581, 9.522, 14.195], [3.246, 7.139, 5.23], [9.157, 5.873, 8.295], [6.87, 0.494, 12.765], [4.181, 7.023, 22.628], [4.246, 0.668, 18.225], [0.684, 9.837, 22.583], [4.526, 7.263, 16.92], [4.327, 8.706, 19.048], [0.683, 3.217, 21.093], [4.184, 8.469, 21.106], [7.117, 1.176, 15.559], [5.936, 4.632, 20.612], [2.453, 4.778, 18.532], [6.705, 3.797, 16.655], [6.078, 2.88, 13.909], [4.183, 3.216, 21.095], [1.282, 0.768, 18.007], [4.685, 5.083, 13.796], [5.935, 9.882, 20.622], [0.682, 4.583, 22.568], [7.681, 9.837, 22.583], [7.685, 4.584, 22.568], [2.434, 4.631, 20.612], [4.628, 5.016, 16.426], [9.284, 8.992, 16.786], [2.713, 9.958, 18.446], [7.681, 1.779, 22.624], [9.008, 6.474, 17.814], [7.681, 7.024, 22.627], [3.256, 6.783, 15.351], [5.932, 5.879, 22.198], [7.575, 7.695, 16.985], [4.181, 1.777, 22.626], [0.683, 8.471, 21.108], [0.787, 2.41, 16.993], [7.889, 2.235, 17.086], [2.434, 2.102, 20.811], [9.433, 7.356, 20.817], [7.683, 8.47, 21.107], [9.432, 9.883, 20.627], [5.714, 4.629, 18.307], [5.932, 7.356, 20.815], [2.432, 9.883, 20.624], [9.432, 5.878, 22.198], [9.431, 0.636, 22.207], [2.433, 5.879, 22.198], [0.509, 8.716, 18.878], [9.537, 4.7, 18.558], [0.683, 1.779, 22.623], [9.351, 10.08, 18.484], [5.932, 0.632, 22.205], [1.787, 4.92, 14.028], [10.003, -0.198, 15.192], [3.734, 6.209, 18.431], [2.96, 8.755, 16.87], [0.68, 3.353, 18.929], [7.682, 3.638, 18.918], [7.772, 8.791, 18.913], [9.432, 2.104, 20.813], [4.187, 9.835, 22.58], [0.688, 1.84, 15.0], [4.184, 4.583, 22.569], [0.739, 5.899, 18.8], [2.09, 3.986, 16.665], [9.584, 1.001, 16.934], [6.383, 4.912, 14.987], [9.434, 4.631, 20.611], [5.931, 2.104, 20.812], [7.682, 3.218, 21.094], [2.434, 7.357, 20.816], [4.12, 3.564, 18.975], [5.834, 10.086, 18.551], [2.433, 0.634, 22.206], [6.299, 6.496, 18.069], [0.683, 7.023, 22.627], [4.464, 2.998, 13.144], [3.153, 4.863, 15.258], [1.084, 9.323, 14.871], [7.542, 0.827, 18.482], [9.613, 9.654, 11.696], [0.014, 4.008, 12.802], [8.131, 9.522, 12.532], [9.532, 3.503, 16.93], [1.151, 5.694, 12.399], [5.928, 8.93, 16.935], [0.154, 7.275, 17.834], [3.22, 3.066, 14.388], [7.234, 8.406, 11.594], [1.576, 4.794, 10.805], [3.944, 4.162, 11.736], [6.475, 6.831, 15.552], [8.794, 3.774, 13.044], [1.941, 7.981, 15.597], [1.404, 2.971, 13.691], [8.128, 4.838, 14.238], [0.764, 6.992, 16.303]]}, "run_times": ["melt and quench of 2 cells with the learned potential PET-MAD, 64 runs (165 atoms): 2,324 to 6,083 s each on 4 vCPUs (AMD EPYC, Intel Xeon).", "r²SCAN relaxation, 128 runs (165 atoms): 109 to 715 s each on 16 vCPUs (AMD EPYC, Intel Xeon).", "HSE06 single point, 4 runs (165 atoms): 461 to 932 s each on 16 vCPUs (AMD EPYC, Intel Xeon)."]}